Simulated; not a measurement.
{"step": "W((CH3)3CN)2(N(CH3)2)2* + H* → W((CH3)3CN)2(N(CH3)2)* + HN(CH3)2*", "face": "W(110)", "about": "Part of a network of reactions for the thermal atomic layer deposition of W on itself. The slab was cut from the crystal at rev-vdW-DF2's lattice (a = 3.172 Å), and is 6.7 Å thick, with its lowest 50% of atoms held. In rev-vdW-DF2's tests of this slab with Cl, CO and an adatom, a finer k-mesh than the energies' moved an energy of adsorption by up to 0.04 eV (2.1%), a wider cell (where the site was the same) by 0.010 eV (0.5%), and more held layers by 0.02 eV (0.8%), where the percentages are of those energies' mean size.", "method": "Plane-wave PAW DFT in our DFT code. rev-vdW-DF2 made the structures and vibrations, from starts that learned potentials proposed, and r²SCAN+rVV10, optB88-vdW and RPBE are single points on those structures. optB88-vdW is close kin to rev-vdW-DF2, so their agreement shows little, and RPBE has no dispersion, so it binds large fragments too weakly. A star marks what is adsorbed. Each fragment is alone in its cell on a clean face, where a film that grows is crowded and rough. Energies are electronic, with no zero-point energy unless they say so. The slab is W100, with its lowest 50 atoms held, in a cell of 1.78 nm² by 25 Å, with a dipole correction. Its k-mesh is 2×2 shifted for structures and 3×3 shifted for energies, which are extrapolated from a Gaussian smearing of 0.2 eV. Each energy had a search for lower electronic states. rev-vdW-DF2's also tested for a magnet, and the other methods have spin only where it found one. Wavenumbers are with the slab held still, so by the reduced mass the stretch of a bond to one of its atoms is too low, by up to about half where that atom is much the lighter. Reactants and products are each at their lowest found, and apart, from runs that aren't among those timed here. For a metal complex that any cycle doses, a whole silane, H2, O2, O3 and N2O, that is only among the forms in which it lands from the gas. Atoms count as bonded within 1.22 times the sum of their covalent radii plus 0.1 Å, and hollows of different stacking aren't told apart.", "search": "The learned potential PET-MAD began 18 scans and 40 guesses with the bonds half made, and refined the lowest, which it also tried at 24 other places. Another learned potential climbed from 32 copies of the lowest tops. DFT tried 1 of the lowest paths, and a lower one may exist. Moves between sites and conformers are taken to be faster than the step. One calculator jumped between all these structures, which is the likely cause of any warning on its trajectory's energy.", "known_errors": ["Against 15 barriers of small molecules on Ru, Rh, Ir and NiAl, derived from measurements (three are those of functionals that match molecular beams, one of them RPBE), the mean absolute error was 0.41 eV (46% of the mean size) in rev-vdW-DF2, 0.50 (55%) in r²SCAN+rVV10, 0.35 (39%) in optB88-vdW and 0.16 (18%) in RPBE. On average rev-vdW-DF2 put the 7 from the gas 0.56 eV (77%) too low, the 5 splittings on the surface 0.29 eV (31%) too low and the 3 recombinations 0.28 eV (22%) too high. In rev-vdW-DF2, 29 differences between them of over 0.2 eV (0.87 on average) were 58% off, and 86% had the right sign. So rev-vdW-DF2 missed our pass mark (0.2 eV and 25%, with differences under 50% off and 85% right in sign). RPBE met it. Trends between faces are barely tested. No measured case had a halogen, a precursor or a large ligand, or was on Mo or a silicide.", "In all 26 whole reactions that were checked against tabulated enthalpies (of metal halides, carbonyls and RuO₄), all four methods put the way from the gaseous precursor to the film too far uphill, by a mean 1.6 to 1.9 eV a molecule (47% to 57% of the mean size). Their spread doesn't show this error, and how it's shared among the steps is unknown.", "A random 162 steps were searched again on PET-MAD alone, about three times as hard and from another seed. In rev-vdW-DF2 its top was over 0.1 eV lower (about 14% of a typical barrier) in 24, and that much higher in 11. Only 10 of the lower ones were converged saddles that lead to the products, and those were at most 0.5 eV lower.", "As a test of the program alone, VASP made r²SCAN+rVV10 single points on the same structures for 1099 steps of smaller fragments without spin. Its barriers differed from our DFT code's by a mean 0.004 eV (0.6% of their mean size), and by at most 0.03."], "outcome": "The top is a saddle that was converged on DFT's forces, with a negative curvature along its mode. DFT relaxations from its two sides gave the structures before and after it. Those could stop at 0.05 eV/Å, so either may be a shelf and no true minimum.", "top_above_the_reactants_eV": {"rev-vdW-DF2": 1.48, "r²SCAN+rVV10": 1.57, "optB88-vdW": 1.5, "RPBE": 1.27, "range": "0.30 eV, 21% of their mean size (0.09 eV without RPBE)"}, "reaction_energy_eV": {"rev-vdW-DF2": -0.24, "r²SCAN+rVV10": -0.24, "optB88-vdW": -0.19, "RPBE": -0.92, "range": "0.73 eV, 184% of their mean size (0.05 eV without RPBE)", "signs": "agree"}, "rates": {"about": "By transition-state theory, at kT/h over the highest in free energy of the top and the two sides, with no tunnelling, diffusion or count of equivalent paths. Where two fragments meet, a constant is per site, and is to be multiplied by both coverages. The adsorbate's atoms vibrate harmonically on a rigid slab, with imaginary modes and those under 50 cm⁻¹ raised to that, which understates the entropy of what is loosely bound.", "°C": [200, 300, 400], "forward": {"rev-vdW-DF2_zero_point_change_to_the_top_eV": -0.04, "rev-vdW-DF2_prefactor_over_the_top_at_300_°C_per_s": "8.2e+13", "log10_rate_constant_per_s": {"rev-vdW-DF2": [-1.6, 1.2, 3.2], "r²SCAN+rVV10": [-2.5, 0.4, 2.5], "optB88-vdW": [-1.8, 1.0, 3.0], "RPBE": [0.7, 3.1, 4.8], "range": [3.2, 2.7, 2.3], "range_without_RPBE": [0.9, 0.8, 0.7]}}, "backward": {"rev-vdW-DF2_zero_point_change_to_the_top_eV": -0.22, "rev-vdW-DF2_prefactor_over_the_top_at_300_°C_per_s": "1.4e+12", "log10_rate_constant_per_s": {"rev-vdW-DF2": [-3.9, -1.1, 1.0], "r²SCAN+rVV10": [-4.9, -1.9, 0.3], "optB88-vdW": [-3.6, -0.8, 1.2], "RPBE": [-8.9, -5.2, -2.5], "range": [5.3, 4.4, 3.7], "range_without_RPBE": [1.3, 1.1, 0.9]}}}, "in_rev-vdW-DF2": {"apart": {"W((CH3)3CN)2(N(CH3)2)2*": "W to 4 W; N to 1 W (×3)", "H*": "H to 3 W", "W((CH3)3CN)2(N(CH3)2)*": "W to 4 W; C to 1 W; H to 1 W; N to 2 W; N to 1 W", "HN(CH3)2*": "N to 1 W"}, "along_the_path": {"before": {"eV_against_the_top_on_the_structures_mesh": -1.2, "parting_W1–N34_Å": 2.35, "forming_N34–H48_Å": 2.42, "bonded": "W to 4 W; N to 1 W (×3); H to 3 W"}, "top": {"eV_against_the_top_on_the_structures_mesh": 0.0, "parting_W1–N34_Å": 3.23, "forming_N34–H48_Å": 1.33, "bonded": "W to 3 W; N to 1 W (×3); H to 1 W"}, "after": {"eV_against_the_top_on_the_structures_mesh": -0.51, "parting_W1–N34_Å": 3.87, "forming_N34–H48_Å": 1.04, "bonded": "W to 3 W; N to 1 W (×3)"}}, "at_the_top": {"bonds_to_the_slab_Å": {"W1–W(s)": [2.7, 2.74, 2.87], "N15–W(s)": [2.02], "N29–W(s)": [2.03], "N34–W(s)": [2.27], "H48–W(s)": [1.93]}, "own_bonds_Å": {"C2–C6": 1.53, "C6–C7": 1.53, "C6–C11": 1.54, "W1–N15": 1.96, "C6–N15": 1.5, "C16–C20": 1.54, "C20–C21": 1.53, "C20–C25": 1.53, "W1–N29": 1.94, "C20–N29": 1.49, "C30–N34": 1.47, "N34–C35": 1.47, "W1–N43": 1.99, "C39–N43": 1.46, "N43–C44": 1.45, "N34–H48": 1.33}, "bader_charge_e": -1.2, "bader_charges_e": {"W1": 1.4, "C2": 0.02, "C6": 0.35, "C7": 0.01, "C11": 0.02, "N15": -1.18, "C16": 0.02, "C20": 0.35, "C21": -0.0, "C25": 0.01, "N29": -1.16, "C30": 0.3, "N34": -1.01, "C35": 0.29, "C39": 0.32, "N43": -1.11, "C44": 0.34}, "work_function_eV": {"clean": 5.04, "with_it": 3.59}, "d_band_centre_of_the_bonded_atoms_when_clean_eV": 0.01, "largest_move_of_a_slab_atom_Å": 0.26, "wavenumbers_cm-1": "1085i 53 59 64 77 84 95 103 105 110 121 129 140 144 150 168 175 189 192 202 204 216 229 237 243 247 254 270 272 278 285 299 304 322 334 338 349 360 377 385 394 403 477 488 505 518 520 533 590 629 776 779 869 873 874 882 886 894 896 903 928 937 946 971 974 1002 1005 1007 1025 1055 1061 1091 1105 1124 1127 1131 1134 1165 1175 1181 1189 1205 1226 1295 1305 1310 1322 1348 1354 1368 1370 1376 1379 1389 1393 1400 1404 1405 1407 1407 1414 1418 1419 1423 1424 1427 1435 1438 1439 1445 1448 1452 1460 1487 2706 2720 2772 2800 2800 2835 2857 2868 2906 2915 2937 2943 2950 2955 2956 2960 2967 2968 2975 2989 2997 3011 3019 3031 3038 3039 3042 3049 3054 3094", "structure_Å": "W1 0.00 0.00 2.33; C2 -3.35 -2.76 3.05; H3 -4.07 -1.96 2.77; H4 -3.73 -3.26 3.95; H5 -3.38 -3.54 2.26; C6 -1.93 -2.24 3.28; C7 -0.98 -3.44 3.31; H8 0.04 -3.11 3.48; H9 -1.27 -4.15 4.10; H10 -1.03 -3.99 2.35; C11 -1.90 -1.56 4.66; H12 -2.12 -2.29 5.45; H13 -0.90 -1.14 4.87; H14 -2.64 -0.75 4.73; N15 -1.49 -1.28 2.23; C16 2.01 -1.41 4.74; H17 1.93 -0.33 4.92; H18 1.04 -1.88 4.94; H19 2.73 -1.83 5.46; C20 2.49 -1.70 3.31; C21 2.69 -3.22 3.16; H22 3.44 -3.58 3.88; H23 3.11 -3.45 2.16; H24 1.77 -3.79 3.30; C25 3.85 -1.02 3.11; H26 3.76 0.07 3.05; H27 4.37 -1.40 2.20; H28 4.54 -1.28 3.93; N29 1.54 -1.18 2.28; C30 -3.74 1.15 3.16; H31 -3.45 1.12 4.22; H32 -4.70 1.69 3.08; H33 -3.89 0.12 2.80; N34 -2.68 1.81 2.37; C35 -2.28 3.07 3.01; H36 -2.34 2.98 4.11; H37 -1.25 3.34 2.73; H38 -2.96 3.91 2.72; C39 1.77 2.15 3.64; H40 1.52 3.23 3.66; H41 2.34 1.96 2.72; H42 2.42 1.93 4.52; N43 0.56 1.34 3.68; C44 -0.16 1.56 4.93; H45 -0.29 2.65 5.11; H46 -1.14 1.09 4.92; H47 0.41 1.16 5.79; H48 -3.48 2.29 1.42; W(s) -1.49 -1.23 0.21; W(s) 1.38 -1.16 0.26; W(s) 0.42 1.41 0.06; W(s) -2.29 1.42 0.17"}}, "notes": ["Whatever has over nine atoms other than H is in a wider cell than the rest. Each energy is taken against its own cell's clean slab."], "run_times": ["a search for a fragment's poses with the learned potential PET-MAD (147 atoms): 3,615 s on 16 vCPUs (Intel Xeon).", "a search for a step's saddles with the learned potential PET-MAD (148 atoms): 4,252 s on 16 vCPUs (AMD EPYC).", "rev-vdW-DF2 search for a saddle and its ends in our DFT code, with the learned potential PET-MAD choosing the steps (148 atoms): 3,978 s on 16 vCPUs (Intel Xeon).", "rev-vdW-DF2 relaxation of a slab in our DFT code (100 atoms): 89 s on 16 vCPUs (AMD EPYC).", "rev-vdW-DF2 single point on a slab in our DFT code, with a search for lower electronic states, 3 runs (100 to 148 atoms): 66 to 1,248 s each on 16 vCPUs (AMD EPYC, Intel Xeon).", "r²SCAN+rVV10 single point on a slab in our DFT code, with a search for lower electronic states, 2 runs (100 to 148 atoms): 385 to 558 s each on 16 vCPUs (AMD EPYC, Intel Xeon).", "optB88-vdW single point on a slab in our DFT code, with a search for lower electronic states, 2 runs (100 to 148 atoms): 130 to 221 s each on 16 vCPUs (AMD EPYC).", "RPBE single point on a slab in our DFT code, with a search for lower electronic states, 2 runs (100 to 148 atoms): 88 to 159 s each on 16 vCPUs (AMD EPYC, Intel Xeon).", "searches for saddles and their ends with a learned potential, and not DFT (148 atoms): 27 s on one shared H100.", "rev-vdW-DF2 force constants of an adsorbate by finite differences in our DFT code, 8 runs (148 atoms): 1,330 to 3,492 s each on 16 vCPUs (AMD EPYC, Intel Xeon)."]}